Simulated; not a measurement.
{"material": "amorphous Si₉₅Mg₅ oxide", "nominal_atomic_percent": {"Mg": 1.69, "O": 66.1, "Si": 32.2}, "how_its_cells_were_made": "The learned potential PET-MAD-S 1.6 cooled 6 melts of about 100 atoms (starting temperature 4000 to 4500 K) at 88 to 99 K/ps, with its pressure corrected to DFT's, to 45% of their starting temperature, and then to 300 K in a few ps. VASP, in r²SCAN+rVV10 without spin, then relaxed each glass's atoms and volume at 0 K. Springs kept the hot anions from pairing. So fast a quench leaves more disorder than a real glass has, and the composition may really crystallise or unmix.", "cell": "Number 5 of 6. One cell's values scatter about the glass's.", "atoms_in_the_cell": {"Mg": 2, "O": 66, "Si": 32}, "structure": {"method": "A learned potential's quench, last relaxed in r²SCAN+rVV10 by our DFT code.", "cubic_cell_side_angstrom": 11.567, "positions_angstrom": {"Mg": [[4.74, 11.23, 5.58], [6.74, 11.27, 11.18]], "O": [[10.74, 7.5, 4.98], [6.09, 4.93, 4.94], [9.32, 2.21, 2.42], [2.35, 0.88, 11.13], [0.61, 10.78, 0.94], [1.49, 7.94, 6.4], [5.61, 7.31, 0.83], [10.37, 0.26, 5.12], [9.49, 6.86, 7.09], [1.54, 7.46, 3.88], [7.03, 0.73, 9.21], [4.04, 2.71, 0.06], [4.37, 4.65, 6.93], [3.87, 3.6, 4.61], [0.47, 8.01, 10.91], [3.92, 4.29, 9.5], [2.16, 8.45, 8.94], [4.51, 1.22, 9.52], [10.39, 10.38, 2.86], [0.78, 0.4, 3.49], [8.9, 1.06, 7.14], [8.31, 6.29, 4.91], [8.39, 8.78, 5.24], [6.87, 8.54, 2.93], [0.18, 6.88, 8.36], [9.37, 7.22, 10.45], [3.09, 7.39, 11.23], [8.63, 4.97, 11.45], [2.47, 9.86, 11.03], [3.44, 6.93, 2.25], [2.06, 4.92, 3.22], [7.34, 3.83, 1.89], [6.11, 3.02, 8.28], [11.37, 2.11, 6.9], [10.04, 5.14, 9.08], [6.95, 9.59, 0.39], [5.36, 0.73, 7.04], [9.55, 0.4, 9.57], [3.73, 6.19, 4.8], [4.18, 5.21, 0.42], [1.97, 3.6, 7.71], [1.27, 3.39, 5.17], [9.92, 0.27, 0.66], [4.83, 0.16, 0.29], [3.15, 0.28, 4.75], [7.52, 5.34, 9.16], [8.38, 2.39, 11.52], [10.27, 9.41, 9.44], [4.68, 9.48, 1.72], [5.83, 9.71, 5.16], [0.48, 11.27, 9.94], [2.64, 6.12, 8.03], [7.48, 0.58, 1.43], [11.01, 11.14, 7.55], [10.06, 9.2, 0.5], [8.56, 2.89, 8.9], [6.22, 3.88, 11.01], [7.07, 1.86, 3.69], [8.51, 3.88, 4.34], [2.92, 11.46, 2.11], [2.37, 2.26, 3.01], [0.47, 9.74, 4.83], [7.74, 10.85, 3.77], [11.3, 4.77, 6.81], [5.37, 0.13, 2.88], [7.87, 4.37, 6.8]], "Si": [[10.44, 0.8, 6.63], [2.37, 3.52, 3.99], [2.36, 0.69, 3.45], [10.45, 8.4, 10.7], [0.65, 8.16, 5.03], [8.52, 1.29, 8.7], [3.22, 4.62, 8.06], [6.15, 8.73, 1.47], [7.46, 3.94, 8.29], [0.7, 3.45, 6.67], [4.53, 4.87, 5.34], [8.87, 5.73, 10.04], [1.46, 11.11, 11.19], [8.05, 3.0, 3.11], [4.4, 11.03, 1.77], [5.67, 1.43, 8.39], [11.28, 10.96, 4.1], [8.89, 1.38, 1.1], [2.7, 6.38, 3.55], [9.23, 7.43, 5.57], [7.6, 3.81, 0.29], [7.14, 9.4, 4.33], [4.59, 4.07, 10.97], [10.62, 5.89, 7.77], [3.89, 1.25, 11.0], [6.94, 0.41, 3.0], [1.64, 7.35, 7.88], [4.09, 6.77, 0.79], [7.66, 4.88, 5.29], [10.63, 10.5, 1.27], [2.03, 8.38, 10.56], [10.72, 10.92, 9.12]]}}, "density": {"method": "The volume that VASP's r²SCAN+rVV10 gave after the learned potential's quench.", "known_error": "It was 4% from the measured density (root mean square) in 45 oxide glasses and dense films.", "g_per_cm3": 2.15}, "thermal_conductivity": {"method": "Calculated by the harmonic theory of Allen and Feldman, in r²SCAN+rVV10 without spin, by our plane-wave PAW DFT code. That relaxed the cell's atoms again at its volume, to 0.003 eV/Å, and found its force constants by perturbation theory, at 500 eV and Γ. They were interpolated to 4×4×4 wavevectors, with the long-ranged forces of the Born charges. A mode's diffusivity sums its couplings to the others by the heat flux, and we gave that sum's delta function a Gaussian's standard deviation of 1.5 meV, which is four spacings of the lower half of the modes. The modes have Bose–Einstein statistics, and the structure is frozen at every temperature. Anharmonicity, the long free paths of sound waves, any electrons' heat and a film's interfaces are left out.", "known_error": "It usually reads low, and it failed its check on films. For about 55 bulk oxide glasses at room temperature, it gave a median 0.8 of the measured value, and 0.65 to 1.1 for eight in ten. About a quarter of those were measured as diffusivities, which we multiplied by our own heat capacities. For 19 oxide and nitride films the median was 0.8 too, but that range was 0.5 to 1.6, and it predicted the changes between one laboratory's films no better than assuming none. In–Zn and In–Ga–Zn oxides read 0.45 to 0.75, and no oxide of Hf or Zr could be checked. Other temperatures are nearly unchecked, and the cold values can be much lower still, as Si₃N₄'s was at 100 K.", "at_300_k_w_per_m_k": 0.871, "along_x_y_and_z_at_300_k_w_per_m_k": [0.823, 0.965, 0.824], "by_temperature_w_per_m_k": {"100 K": 0.439, "150 K": 0.606, "200 K": 0.722, "250 K": 0.807, "300 K": 0.871, "400 K": 0.959, "500 K": 1.02, "600 K": 1.05}}, "dielectric_response": {"method": "Perturbation theory in r²SCAN+rVV10 by our DFT code, on a shifted 2×2×2 mesh, with the ions' part from the harmonic modes at Γ. One soft mode can dominate that part in a cell.", "known_error": "These weren't themselves checked against measurements. In 356 oxide cells both constants were a median 2% above those of a method in VASP, whose static constant erred by about 25% against measured oxides. That one was 1.6 to 1.8 times too high for five of nine films with much La or Zr, and only 0.4 to 0.6 of the four highest measured constants, those of Nb₂O₅, SrTa₂O₆, LaLuO₃ and a bismuth borate.", "electronic_dielectric_constant": 2.11, "static_dielectric_constant": 3.83, "mean_born_charges_e": {"Mg": 1.98, "O": -1.6, "Si": 3.18}}, "run_times": ["r²SCAN+rVV10 relaxation, perturbation theory with a field and Allen–Feldman sums in our DFT code (100 atoms): 620 s on 16 vCPUs (AMD EPYC)."]}